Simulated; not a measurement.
{"formula": "Er2CdGe2", "space_group": "P4/mbm", "property": "plasma frequency and Fermi velocity", "method": {"name": "r²SCAN", "program": "Our DFT code and BoltzTraP2 26.3.1", "known_error": "In our tests on 28 metals, its plasma frequencies missed the measured ones by 13% in the median and were mostly too high, most of all in the magnets Fe and FeSn, at 1.7 and 2.6 times the measured."}, "notes": ["BoltzTraP2 interpolated the bands from 110 irreducible k-points. The sums over the Fermi surface are at 300 K, without spin–orbit coupling. The plasma frequency is Drude's, unscreened. All electrons are taken to have one mean free path λ, which isn't calculated. Correlations that make electrons heavier are left out.", "The remaining notes are on the crystal's structure and ground state.", "Er is calculated as trivalent, with its 4f electrons held in the core, so their moment and levels are left out. Its PAW file is pslibrary's, regenerated with an added f projector that was set by agreement with VASP."], "structure": {"cell": {"a": 7.218, "c": 4.142}, "sites": [["Er", "4g", 0.1781, 0.6781, 0], ["Cd", "2b", 0, 0, 0.5], ["Ge", "4h", 0.3782, 0.8782, 0.5]], "relaxed_in": "r²SCAN", "starting_structure": "a calculated one from the Materials Project"}, "values": {"plasma_frequency_eV": 3.01, "rms_fermi_velocity_1e5_m_per_s": 5.28, "resistivity_times_mean_free_path_1e-16_ohm_m2": 30.2, "lowest_plasma_frequency_eV": 2.71, "highest_plasma_frequency_eV": 3.54, "resistivity_times_mean_free_path_along_best_axis_1e-16_ohm_m2": 20.4, "resistivity_times_mean_free_path_along_worst_axis_1e-16_ohm_m2": 39.8}, "ground_state": {"method": "r²SCAN", "program": "our DFT code", "energy_above_hull_meV_per_atom": 0, "magnetic_order_without_4f_moments": "none"}, "notes_on_the_results": {"notes": ["The plasma frequency is 2.71 eV in the ab plane and 3.54 along c, with a root mean square of 3.01. On their own k-mesh, these sums have 0.27 states per eV and atom at the Fermi level.", "The resistivity times λ is 39.8 × 10⁻¹⁶ Ω m² in the ab plane and 20.4 along c, with a harmonic mean of 30.2."]}, "run_times": {"this_property": ["Our DFT code, r²SCAN single point with band energies (10 atoms, 192 k-points, bands at 48 k-points): 17 s on 4 vCPUs (AMD EPYC).", "Our DFT code, r²SCAN single point with band energies, 2 runs (10 atoms, 192 k-points): 12 s (bands at 110 k-points) and 13 s (bands at 320 k-points) on 16 vCPUs (AMD EPYC).", "BoltzTraP2, band interpolation and Boltzmann transport, 2 runs (10 atoms): 4 s (6 bands, 48 irreducible k-points) and 4 s (7 bands, 110 irreducible k-points) on 4 vCPUs (Intel Xeon).", "Together these used 8.3 vCPU-minutes."]}}